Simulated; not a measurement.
{"formula": "YAl3(BO3)4", "space_group": "R32", "property": "point defect", "of": {"defect": "B on Al's site"}, "method": {"name": "r²SCAN supercell at one k-point, searched from several starting structures in PBEsol, corrected for its size, and set against HSE06's band edges", "program": "VASP 6.6.1, with our DFT code for the band edges and the permittivity, and pydefect 0.10.1 for the correction", "known_error": "This sort of defect wasn't checked systematically, but donors' levels deeper than 0.1 eV were 0.4 eV from measured ones on average, and anion vacancies' 0.6 eV; formation energies were 0.5 eV off for Schottky and Frenkel pairs, nearly all in halides, and a like calculation of neutral oxygen vacancies was 0.8 eV off."}, "notes": ["Charges from +4 to −2 were calculated, in a supercell of 120 atoms whose images lie 11.0 Å apart. There, at one mean-value k-point, away from Γ, VASP relaxed 25 defect structures with PBEsol, and then, with r²SCAN, the best at each charge that the defect held. A relaxation stops, often at its first step in the second functional, once it is predicted to gain under 4 meV more in the first or 8 meV in the second, and that gain is counted. One that runs out of steps may have up to 50 meV left. The size correction (after Kumagai and Oba) uses a static permittivity of 9.8 to 10.9 by axis.", "O₂ is taken as no richer than at 1000 K and 1 bar, and all else is at 0 K.", "The remaining notes are on the crystal's structure and ground state.", "The gap in r²SCAN is typically 20 to 30% too narrow, by our tests."], "caution": "Some of these results are doubtful; see the notes after them.", "values": {"host_band_gap_eV": 7.37, "stable_charges": [0, -1, -2], "further_charges_may_be_stable": true, "transition_levels": [{"charges": "0/-1", "above_valence_band_eV": 6.31, "below_conduction_band_eV": 1.05}, {"charges": "-1/-2", "above_valence_band_eV": 6.57, "below_conduction_band_eV": 0.8}], "formation_energy_with_fermi_level_at_valence_band_top_eV": {"0": 2.68, "-1": 8.99, "-2": 15.56}, "formation_energy_with_fermi_level_in_mid_gap_eV": 2.68, "growth_for_these_energies": {"favours_the_defect": "most", "chemical_potentials_from_elements_at_0_K_eV": {"B": -4.71, "Al": -6.86}, "in_equilibrium_with": ["solid B₂O₃ from the Materials Project", "solid YB₅O₉ from the Materials Project"]}, "opposite_growth": {"chemical_potentials_from_elements_at_0_K_eV": {"B": -5.0, "Al": -6.62}, "in_equilibrium_with": ["solid YBO₃ from the Materials Project", "solid Al₅O₆(BO₃) from the Materials Project"], "adds_to_formation_energy_eV": 0.53}, "unpaired_electrons": {"0": 0, "-1": 1, "-2": 0}}, "structure": {"cell": {"a": 9.286, "c": 7.225}, "sites": [["Y", "3a", 0, 0, 0], ["Al", "9d", 0.4442, 0, 0], ["B", "3b", 0, 0, 0.5], ["B", "9e", 0.557, 0, 0.5], ["O", "9e", 0.1488, 0, 0.5], ["O", "9e", 0.4087, 0, 0.5], ["O", "18f", 0.0331, 0.816, 0.1881]], "relaxed_in": "r²SCAN", "starting_structure": "a calculated one from the Materials Project"}, "ground_state": {"method": "r²SCAN", "program": "our DFT code", "energy_above_hull_meV_per_atom": 0, "magnetic_order": "none"}, "notes_on_the_results": {"notes": ["Aligned by the mean electrostatic potential, HSE06's valence-band top lies 0.94 eV below r²SCAN's, and its conduction-band bottom 0.32 eV above r²SCAN's, whose gap is 6.11 eV with the supercell's settings. Unless it is said below, a deep level stays put while those edges move, so its depth changes by that edge's shift.", "At a charge of 0, it has 3 O at 1.38 to 1.41 Å, where Al had 6 O at 1.86 to 1.93 Å (of which 3 O are now 2.63 to 2.92 Å away), and lies 1.0 Å off the site. At a charge of −1, with one unpaired electron and 73% of the atoms' spin on one B and one Y, it has 3 O at 1.39 Å, where Al had 6 O at 1.86 to 1.93 Å (of which 3 O are now 2.64 to 2.98 Å away), and lies 1.1 Å off the site. At a charge of +1, with one unpaired electron and 58% of the atoms' spin on one O, it has 3 O at 1.39 Å, where Al had 6 O at 1.86 to 1.93 Å (of which 3 O are now 2.62 to 3.05 Å away), and lies 1.0 Å off the site. At a charge of −2, it has 3 O at 1.35 to 1.43 Å, where Al had 6 O at 1.86 to 1.93 Å (of which 3 O are now 2.66 to 2.99 Å away), and lies 1.1 Å off the site. At a charge of +3, with one unpaired electron and 57% of the atoms' spin on one O, it has 4 O at 1.45 to 1.52 Å, where Al had 6 O at 1.86 to 1.93 Å (of which 2 O are now 2.43 to 2.87 Å away), and lies 0.7 Å off the site, and one O atom has moved 1.4 Å towards the defect's site, and two O have formed a bond of 1.46 Å.", "The following capture's numbers are only for information, and aren't settled, since the energy of one of its two charges isn't. At a charge of +1 the defect can capture an electron from the conduction-band bottom, which frees 6.05 eV. The atoms then move, by 1.5 amu^½ Å in mass-weighted distance, and give 1.12 eV to phonons, so the emission peaks at 4.93 eV. Of that relaxation, 0.39 eV is the correction for the cell's size, mostly for the ions' polarisation beyond it. The motion and its forces are only those within the cell. By the forces that set off that motion, the phonons' mean energy is 104 meV, and so the Huang–Rhys factor is 11. That makes the band 0.80 eV wide at half its height in the cold, and 0.82 eV at 300 K. The two states' parabolas cross 5.4 eV up, which is the classical barrier to capture without light. Any error in HSE06's gap passes into these energies.", "At a charge of +1, but for the move of the valence-band top to HSE06's, holes are bound hardly more deeply than in the perfect crystal, if at all, and may lie on the host. So that charge isn't counted. Whether a charge more positive than 0 is stable isn't known, since that turns on an energy that this method can't give.", "These numbers aren't settled, and are only for information. With the Fermi level at the valence-band top, the formation energy came out at 1.71 eV at a charge of +4, −0.32 eV at +3, 0.60 eV at +2 and 1.36 eV at +1. Counted from the valence-band top, the runs put the level (+3/+1) at 0.84 eV and the level (+1/0) at 1.32 eV.", "By this method, the last electron at a charge of −1 and −2 is bound hardly more deeply, if at all, than one that traps itself in the perfect crystal, which gains 1.07 eV with its self-interaction avoided. So it may belong or pass to the host, and those charges may not be stable. An electron that might trap itself beside it wasn't sought. Only the nearest neighbours are listed, so longer bonds may be left out. HSE06 often makes so wide a gap too narrow, by a few tenths of an eV or, in the widest, by over 2 eV, so levels may lie further from one edge or both than is given, and one just inside the true gap may be missed. The edges' error also passes into the formation energies of charged states, and of those with a shallow or localised carrier."]}, "run_times": {"this_property": ["Our DFT code, r²SCAN single point (20 atoms, 4×4×4 k-mesh): 9 s on 4 vCPUs (AMD EPYC).", "Our DFT code, HSE06 single point with band energies (20 atoms, 28 k-points, bands at 4 k-points): 42 s on 16 vCPUs (AMD EPYC).", "Our DFT code, r²SCAN single point with band energies (20 atoms, 100 k-points, bands at 4 k-points): 10 s on 4 vCPUs (AMD EPYC).", "Our DFT code, r²SCAN DFPT Γ-point phonons, permittivity and Born charges with their ground state (20 atoms, 4×4×4 k-mesh, further k-points of its own for the field's response): 20 s on 16 vCPUs (AMD EPYC).", "pydefect, finite-size charge corrections, 29 runs: 2 to 4 s each on 4 vCPUs, summing to 65 s.", "Its runs, timed or not, include those on the perfect crystal, and any on an element, but not those behind its hull of competing phases."]}}